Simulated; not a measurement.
{"formula": "Ce4O4Se3", "space_group": "Amm2", "property": "band gap", "method": {"name": "HSE06, without phonons or spin–orbit coupling", "program": "dft", "known_error": "We have no test on such magnets, and in our tests on 44 magnetic insulators of 3d metals HSE06 missed the measured gap by 0.7 eV on average."}, "notes": ["The least direct gap is taken within one spin.", "Coordinates of k are in the reciprocal axes of the conventional cell.", "The remaining notes are on the crystal's structure and ground state.", "A real form can lie above another if it is made at high pressure or temperature. DFT can also misrank two forms, as r²SCAN puts rutile above anatase, and hcp Co above bcc.", "r²SCAN leaves the 4f electron of trivalent Ce at the Fermi level, which can make an insulator a metal. A partly filled 4f shell has several states in r²SCAN, and a calculation can end in one that is up to 0.1 eV per atom above the lowest.", "Without a U, r²SCAN can turn an insulating oxide or halide with moments into a metal.", "r²SCAN can give a metal moments that are too large, or that the real one lacks, and can choose the wrong order."], "caution": "The crystal's structure or ground state is in some doubt; see the notes after the results.", "structure": {"cell": {"a": 8.523, "b": 4.04, "c": 12.983}, "sites": [["Ce", "2a", 0, 0, 0], ["Ce", "2b", 0.5, 0, 0.0171], ["Ce", "4c", 0.2382, 0, 0.6852], ["O", "2a", 0, 0, 0.5885], ["O", "2b", 0.5, 0, 0.6167], ["O", "4c", 0.2449, 0, 0.0881], ["Se", "2a", 0, 0, 0.3123], ["Se", "4c", 0.3506, 0, 0.3574]], "relaxed_in": "r²SCAN", "starting_structure": "a measured one from the Crystallography Open Database"}, "values": {"band_gap_eV": 1.7, "gap_type": "indirect", "valence_top_at": "Γ", "conduction_bottom_at": "zone-boundary point k = (0.5, 0, 0)", "least_direct_gap_eV": 1.77, "least_direct_gap_at": "zone-boundary point k = (0.5, 0, 0)"}, "measured": ["The measured optical gap is about 1.7 eV, an absorption edge assigned to f–d transitions of Ce, at an unstated temperature, by diffuse reflectance, taken here to be of the form with space group Amm2 (Strobel et al., Inorganic Chemistry, 2008).", "A measured optical gap includes the effect of vibrations, which usually narrow it, by as much as 1 eV in the widest gaps. The exciton's binding lowers it too, and only some calculations include that. It can lie above a calculated one where the gap is indirect or forbidden, or where it is read from a Tauc plot, which depends on the kind of transition that is assumed.", "Measured: optical gap 1.69 eV (diffuse reflectance)."], "ground_state": {"method": "r²SCAN", "program": "dft", "energy_above_hull_meV_per_atom": 58, "band_gap_eV": 0.0, "magnetic_order": "ferromagnetic", "kind_of_order_is_decided_in_this_method": false}, "notes_on_the_results": {"notes": ["Both edges belong to the majority spin.", "HSE06 was started in more than one way, since it can stay in whichever state of an open shell it begins with.", "The run that is given began from a filling of the orbitals that a search in PBEsol+U had found, with a U on the d or f orbitals in its semilocal first stage alone.", "It ends 2.9 meV per atom below the state that HSE06 reaches from r²SCAN's moments alone, on the same structure.", "The structure was relaxed as a metal's, since r²SCAN leaves it no gap.", "The remaining notes are on the crystal's structure and ground state.", "The crystal lies 58 meV per atom above another structure of this formula, one built by analogy in space group Pbam.", "The magnetic order is undecided, since an order that lay near or below parallel spins in rougher runs has no final run on this structure."]}, "run_times": {"this_property": ["HSE06 single point with band energies, 2 runs (11 atoms, 72 k-points, bands at 8 k-points, spin-polarised): 14 min to 3.0 h each on 16 vCPUs.", "PBEsol+U single point, with its SCF unconverged (11 atoms, 12 k-points, spin-polarised): 6.1 min on 4 vCPUs (Intel Xeon).", "PBEsol+U single point (11 atoms, 12 k-points, spin-polarised): 5.8 min on 4 vCPUs (Intel Xeon).", "PBEsol+U single point (11 atoms, 12 k-points, spin-polarised): 18 s on 16 vCPUs (Intel Xeon).", "PBEsol+U search for the lowest filling of the orbitals (11 atoms, 12 k-points, spin-polarised, light settings): 1.9 min on 4 vCPUs (Intel Xeon).", "Together these used 53 vCPU-hours."]}}